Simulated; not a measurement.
{"material": "amorphous SiO₂/largely crystalline HfO₂ with an oxide layer of 50% In and 50% Nb, at 10.9×10¹⁴ cations/cm²", "family": "thinner and thicker dipole layers between amorphous silica and largely crystalline hafnia", "design": {"dopant": "Nb", "codopant": "In", "share": 50, "cations": 12}, "added_cations_1e14_per_cm2": {"In": 5.44, "Nb": 5.44}, "method": "Learned potentials made this structure. NEP89 quenched the two films, and PET-MAD relaxed them, and then, with every mass set to 25 u, melted the middle of the stack at 5000 K, held it at 3200 K for 4.5 ps, cooled it to 1400 K in 9 ps and then to 100 K, and relaxed it. r²SCAN at 500 eV (PAW, Γ point, dipole correction) then relaxed it for up to 12 steps, towards 0.12 eV/Å. Atoms tagged 0 stayed where the potentials put them, and those tagged 2 moved as one body. The undoped stacks' and crystalline oxides' values were calculated beforehand in the DFT code, with the same PAW files. A threshold shift is the vacuum step of a blank, which is the same stack with a layer of HfO₂, less this stack's. The blank's layer has as many cations as this one. What HSE06 adds to the blank is taken from a blank with eight. No cell was tested for whether bonds still join the silica to the hafnia.", "check_against_measurements": "At this dose the method failed its check. With La, Al and Y, mean shifts from the blank were 0.37 V off, where predicting no shift gives 0.29, though the three came out in the measured order. From the stack with no layer, which wasn't the check's zero, they were 0.20 V off. The measured values were interpolated or scaled from other doses, and the other elements and quantities are unchecked at this one. No measured shift was compared for In. No measured shift was compared for Nb.", "limits": "There is no silicon channel, gate metal or fixed charge, and the layer was put at the interface by hand. The potentials have no explicit long-range electrostatics. PET-MAD's energies favour large dipoles more than r²SCAN's do, so it probably exaggerates differences between layers. The slab's free faces can set its gap. The melt's height is fixed by an assumed volume for each oxide, which the added thickness mostly repeats.", "note": "This is one small glass. Its step scatters from glass to glass by 0.6 to 1.2 V, depending on the layer, so only the mean of many is a prediction. A state's shares are as the DFT code divides it among the atoms, and another division would give other shares.", "zero_of_the_shifts": "The blank only adds HfO₂ to HfO₂, which should shift nothing, yet its vacuum step lies 0.41 ± 0.05 V from that of the stack with no layer, for an unknown cause. So the zero of these shifts is unsure by about that much, and those from the blank were mostly more negative than the measured ones. This layer's mean shift is negative from the blank and positive from the stack with no layer, so the calculation doesn't show which way it moves a threshold.", "threshold_shift_of_all_cells_V": {"mean": -0.185, "standard_error": 0.071, "cells": 127, "mean_from_the_stack_with_no_layer": 0.226}, "r2SCAN": {"vacuum_step_hafnia_less_silica_eV": -0.27, "slab_gap_eV": 1.55, "highest_filled_state_shares": {"O": 0.96, "Si": 0.0, "Hf": 0.04, "In": 0.0, "Nb": 0.0}, "lowest_empty_state_shares": {"O": 0.42, "Si": 0.01, "Hf": 0.0, "In": 0.33, "Nb": 0.23}, "threshold_shift_V": -1.478, "largest_force_left_eV_per_angstrom": 0.35, "dopants": {"In": {"effective_coordination_number": 4.65, "oxygen_bond_angstrom": 2.136, "share_of_its_oxygens_on_Si": 0.27, "share_of_its_oxygens_on_Hf": 0.36}, "Nb": {"effective_coordination_number": 5.28, "oxygen_bond_angstrom": 1.975, "share_of_its_oxygens_on_Si": 0.11, "share_of_its_oxygens_on_Hf": 0.63}}, "Si_O_Si_bridges": 45, "oxygens_on_one_Si": 7, "O_O_bonds": 0}, "structure_from_the_learned_potentials": {"cell_angstrom": [10.5, 10.5, 31.0], "elements": "O Si O O O Si Si Si Si O O Si O O O O Si O O O O O O Si O Si O O O O O Si O O O O Si O O Si O O Si O Si Si O O O Si Si Si Si O Si Si O Si O O O Si Si O O O O O O O O O O Hf O O O Hf Hf Hf O O O Hf O O O O Hf Hf Hf Hf O Hf Hf O O O O O Hf Hf O O O Hf Hf Hf O O O O O O O Hf O O O O O O O Hf O O Hf Hf Hf O O Hf O O O O Hf O O O O O O Hf O In O In O Nb Nb O O O O O Nb Nb In O O O Nb O O O O O O In O O O O O In O In O Nb", "tags": "100111011111110000011000110101110111101010111000010100011101000001110001222211122121211111112122112221212221222211121112211212122111221122112212111111111111111111111111111111111111", "positions_angstrom": [[0.361, 9.561, 17.195], [4.524, 10.298, 5.931], [1.972, 4.996, 6.477], [3.321, 0.008, 10.006], [3.57, 3.885, 11.148], [3.284, 0.006, 11.668], [3.104, 3.962, 7.048], [0.677, 5.431, 11.043], [5.735, 8.93, 11.228], [0.802, 8.567, 10.414], [7.028, 4.994, 14.965], [0.619, 8.932, 11.993], [8.266, 1.393, 12.217], [7.342, 3.22, 10.657], [4.598, 0.019, 7.569], [3.506, 0.895, 5.268], [0.924, 6.164, 6.943], [7.426, 4.479, 6.325], [9.435, 8.549, 8.641], [9.617, 5.697, 14.551], [7.874, 6.394, 12.795], [1.912, 10.171, 6.873], [0.801, 6.593, 8.512], [9.848, 1.529, 6.276], [3.943, 3.18, 14.369], [6.631, 6.126, 11.78], [3.828, 8.836, 5.707], [7.169, 9.565, 11.576], [4.62, 3.964, 6.38], [3.513, 1.368, 12.509], [1.88, 9.921, 12.247], [10.445, 7.562, 9.486], [3.237, 8.404, 8.226], [5.945, 2.3, 12.839], [0.452, 5.14, 12.602], [1.046, 4.105, 10.114], [4.616, 1.82, 13.65], [7.57, 10.186, 7.525], [8.288, 3.759, 13.114], [2.565, 8.672, 6.752], [9.738, 9.782, 12.1], [9.697, 3.078, 6.682], [7.345, 2.769, 12.216], [5.682, 7.408, 11.683], [8.212, 5.22, 13.872], [2.15, 1.126, 6.151], [9.974, 0.565, 7.589], [9.91, 5.659, 6.559], [6.497, 2.114, 6.912], [2.669, 4.584, 10.045], [7.138, 0.727, 6.341], [8.469, 0.002, 11.426], [8.919, 4.444, 7.03], [8.658, 4.427, 8.649], [4.135, 9.626, 8.854], [7.318, 4.414, 9.567], [5.44, 9.062, 9.629], [0.581, 6.268, 13.915], [6.092, 4.233, 8.527], [2.259, 5.881, 14.07], [2.488, 2.455, 7.047], [8.942, 10.105, 8.407], [6.124, 3.7, 6.983], [1.508, 7.546, 6.269], [8.492, 1.073, 5.496], [7.187, 5.843, 10.283], [8.729, 0.28, 9.853], [9.953, 6.408, 10.533], [3.309, 4.565, 8.513], [6.03, 0.002, 5.395], [0.724, 1.404, 5.419], [5.817, 4.895, 12.346], [3.699, 2.775, 23.914], [5.45, 3.892, 24.195], [0.203, 5.302, 23.713], [5.443, 5.263, 25.664], [0.862, 8.247, 19.35], [7.329, 9.824, 21.459], [7.442, 6.032, 21.612], [7.202, 1.309, 25.305], [7.2, 0.052, 23.723], [2.782, 0.578, 19.836], [1.948, 0.013, 25.677], [5.342, 5.371, 19.151], [7.197, 8.026, 23.906], [5.47, 9.293, 22.119], [4.782, 2.028, 17.033], [2.726, 8.907, 14.777], [0.754, 6.618, 17.776], [3.742, 10.03, 21.399], [0.154, 4.936, 21.443], [0.839, 3.464, 18.478], [3.688, 5.303, 23.713], [6.511, 2.79, 20.888], [8.953, 3.891, 24.198], [8.946, 5.265, 25.665], [2.001, 4.158, 22.063], [5.235, 3.209, 19.292], [8.955, 0.013, 25.675], [5.45, 0.014, 25.678], [5.447, 9.144, 24.205], [3.34, 5.672, 21.601], [3.696, 0.051, 23.721], [4.995, 0.637, 14.653], [0.202, 2.776, 23.916], [3.693, 6.554, 25.299], [1.95, 3.893, 24.202], [9.384, 1.344, 20.131], [0.201, 0.053, 23.717], [0.196, 8.027, 23.909], [5.453, 2.456, 25.724], [1.942, 7.706, 25.728], [3.818, 8.602, 20.028], [5.434, 3.753, 22.142], [7.32, 7.881, 20.591], [3.701, 1.306, 25.305], [7.914, 1.408, 21.515], [8.162, 10.184, 19.64], [5.328, 6.219, 21.184], [1.952, 2.455, 25.732], [5.448, 7.703, 25.727], [0.238, 10.352, 20.539], [7.728, 9.724, 16.861], [7.195, 6.556, 25.294], [2.727, 10.078, 17.498], [7.192, 5.302, 23.709], [4.243, 8.61, 18.114], [8.948, 9.144, 24.201], [0.202, 1.304, 25.305], [2.026, 9.227, 22.104], [1.589, 6.662, 21.595], [0.32, 8.29, 21.371], [7.204, 2.777, 23.911], [8.943, 7.706, 25.726], [10.425, 9.941, 14.8], [8.817, 4.292, 22.106], [1.946, 9.144, 24.202], [3.695, 8.026, 23.914], [0.484, 5.33, 19.332], [7.12, 4.741, 20.147], [1.946, 5.264, 25.675], [8.951, 2.456, 25.732], [1.816, 1.422, 15.532], [0.196, 6.558, 25.298], [3.446, 5.235, 19.696], [10.317, 2.019, 14.015], [5.19, 1.086, 20.637], [3.408, 3.594, 16.428], [5.868, 7.252, 18.246], [4.266, 1.574, 18.817], [7.902, 3.379, 17.447], [9.481, 6.66, 21.367], [4.537, 5.236, 17.092], [0.231, 1.318, 18.457], [5.252, 10.36, 18.196], [6.96, 5.022, 17.52], [1.187, 10.179, 18.836], [6.049, 6.287, 16.056], [3.872, 4.831, 12.973], [1.624, 4.765, 17.04], [0.857, 7.08, 15.54], [7.494, 2.192, 16.14], [3.058, 7.193, 15.443], [7.386, 7.449, 15.631], [4.591, 6.158, 14.628], [2.701, 2.656, 18.304], [7.883, 2.388, 19.051], [4.551, 9.594, 12.077], [9.698, 3.665, 17.278], [7.749, 8.393, 18.568], [4.743, 7.985, 16.146], [9.052, 9.157, 22.153], [2.221, 6.053, 10.759], [0.521, 7.684, 13.011], [2.631, 7.403, 17.375], [6.202, 0.503, 16.285], [10.5, 3.068, 20.351], [9.194, 8.575, 15.869], [9.354, 7.328, 17.619], [1.566, 10.162, 15.721]]}, "structure_after_r2SCAN": {"cell_angstrom": [10.5, 10.5, 31.0], "elements": "O Si O O O Si Si Si Si O O Si O O O O Si O O O O O O Si O Si O O O O O Si O O O O Si O O Si O O Si O Si Si O O O Si Si Si Si O Si Si O Si O O O Si Si O O O O O O O O O O Hf O O O Hf Hf Hf O O O Hf O O O O Hf Hf Hf Hf O Hf Hf O O O O O Hf Hf O O O Hf Hf Hf O O O O O O O Hf O O O O O O O Hf O O Hf Hf Hf O O Hf O O O O Hf O O O O O O Hf O In O In O Nb Nb O O O O O Nb Nb In O O O Nb O O O O O O In O O O O O In O In O Nb", "tags": "100111011111110000011000110101110111101010111000010100011101000001110001222211122121211111112122112221212221222211121112211212122111221122112212111111111111111111111111111111111111", "positions_angstrom": [[0.553, 9.819, 16.777], [4.524, 10.298, 5.931], [1.972, 4.996, 6.477], [3.321, 0.055, 9.952], [3.752, 3.979, 11.082], [3.247, 0.04, 11.594], [3.104, 3.962, 7.048], [0.779, 5.494, 11.037], [5.69, 8.969, 11.266], [0.879, 8.621, 10.333], [7.323, 4.969, 14.98], [0.613, 9.012, 11.89], [8.483, 1.434, 12.294], [7.448, 3.253, 10.672], [4.598, 0.019, 7.569], [3.506, 0.895, 5.268], [0.924, 6.164, 6.943], [7.426, 4.479, 6.325], [9.435, 8.549, 8.641], [9.836, 5.774, 14.538], [8.143, 6.32, 12.697], [1.912, 10.171, 6.873], [0.801, 6.593, 8.512], [9.848, 1.529, 6.276], [4.017, 3.326, 14.161], [6.829, 6.152, 11.763], [3.828, 8.836, 5.707], [6.978, 9.879, 11.637], [4.62, 3.964, 6.38], [3.662, 1.411, 12.348], [1.761, 10.145, 12.142], [10.48, 7.592, 9.468], [3.237, 8.404, 8.226], [6.137, 2.296, 12.871], [0.614, 5.211, 12.599], [1.136, 4.135, 10.162], [4.679, 1.928, 13.525], [7.57, 10.186, 7.525], [8.583, 3.714, 13.143], [2.565, 8.672, 6.752], [9.606, 9.614, 11.958], [9.697, 3.078, 6.682], [7.489, 2.857, 12.233], [5.933, 7.483, 11.792], [8.473, 5.234, 13.855], [2.15, 1.126, 6.151], [9.974, 0.565, 7.589], [9.91, 5.659, 6.559], [6.497, 2.114, 6.912], [2.742, 4.618, 10.036], [7.138, 0.727, 6.341], [8.427, 0.033, 11.403], [8.919, 4.444, 7.03], [8.658, 4.427, 8.649], [4.135, 9.626, 8.854], [7.328, 4.428, 9.548], [5.414, 9.031, 9.664], [0.751, 6.387, 13.846], [6.092, 4.233, 8.527], [2.452, 6.063, 13.952], [2.488, 2.455, 7.047], [8.942, 10.105, 8.407], [6.124, 3.7, 6.983], [1.508, 7.546, 6.269], [8.492, 1.073, 5.496], [7.219, 5.885, 10.22], [8.666, 0.312, 9.839], [10.033, 6.453, 10.554], [3.309, 4.565, 8.513], [6.03, 0.002, 5.395], [0.724, 1.404, 5.419], [6.062, 4.89, 12.355], [3.87, 3.144, 23.527], [5.621, 4.261, 23.808], [0.374, 5.671, 23.326], [5.614, 5.632, 25.277], [1.04, 8.655, 18.992], [7.496, 10.237, 21.112], [7.635, 6.462, 21.306], [7.373, 1.678, 24.918], [7.371, 0.421, 23.336], [2.972, 0.928, 19.349], [2.12, 0.382, 25.29], [5.48, 5.841, 18.922], [7.368, 8.395, 23.519], [5.623, 9.721, 21.717], [5.556, 2.696, 16.794], [2.722, 9.121, 14.482], [0.939, 7.031, 17.537], [3.904, 10.438, 21.026], [0.311, 5.28, 21.067], [0.997, 3.831, 18.032], [3.859, 5.672, 23.326], [6.731, 3.29, 20.558], [9.124, 4.26, 23.811], [9.117, 5.634, 25.278], [2.154, 4.53, 21.656], [5.331, 3.712, 19.061], [9.126, 0.382, 25.288], [5.621, 0.382, 25.291], [5.618, 9.512, 23.818], [3.471, 6.076, 21.278], [3.868, 0.42, 23.334], [4.889, 0.791, 14.63], [0.373, 3.145, 23.529], [3.864, 6.923, 24.912], [2.121, 4.262, 23.815], [9.489, 1.731, 19.627], [0.372, 0.422, 23.33], [0.367, 8.396, 23.522], [5.624, 2.825, 25.337], [2.113, 8.075, 25.341], [4.014, 9.023, 19.597], [5.566, 4.139, 21.763], [7.458, 8.287, 20.263], [3.872, 1.675, 24.918], [8.099, 1.816, 21.062], [8.275, 10.58, 19.225], [5.468, 6.646, 20.86], [2.124, 2.824, 25.345], [5.619, 8.072, 25.34], [0.372, 10.783, 20.088], [7.865, 9.903, 16.471], [7.366, 6.925, 24.907], [2.837, 10.567, 16.881], [7.364, 5.671, 23.322], [4.443, 9.028, 17.72], [9.119, 9.513, 23.814], [0.373, 1.673, 24.918], [2.195, 9.62, 21.682], [1.722, 7.047, 21.211], [0.473, 8.678, 21.034], [7.375, 3.146, 23.524], [9.114, 8.074, 25.338], [10.3, 10.168, 14.444], [8.966, 4.639, 21.699], [2.117, 9.513, 23.815], [3.866, 8.395, 23.528], [0.646, 5.66, 18.948], [7.278, 5.181, 19.845], [2.118, 5.633, 25.288], [9.122, 2.825, 25.344], [1.228, 1.738, 14.838], [0.367, 6.926, 24.911], [3.571, 5.665, 19.367], [9.667, 1.69, 14.318], [5.333, 1.513, 20.222], [3.734, 4.035, 16.15], [6.057, 7.669, 17.826], [4.573, 2.047, 18.475], [7.938, 3.74, 16.886], [9.651, 7.031, 20.985], [4.612, 5.75, 16.831], [0.409, 1.671, 17.948], [5.362, 10.816, 17.779], [7.041, 5.374, 17.303], [1.378, 10.582, 18.468], [6.22, 6.592, 15.825], [4.037, 5.015, 12.823], [1.83, 5.126, 16.702], [1.006, 7.322, 15.348], [8.108, 2.208, 15.548], [3.248, 7.442, 15.214], [7.564, 7.6, 15.144], [4.811, 6.348, 14.383], [2.952, 2.94, 17.776], [7.96, 2.802, 18.502], [4.359, 9.443, 12.034], [9.727, 4.052, 16.923], [7.97, 8.726, 18.288], [4.912, 8.321, 15.738], [9.222, 9.558, 21.754], [2.322, 6.102, 10.731], [0.626, 7.767, 12.901], [2.827, 7.82, 17.097], [6.453, 0.815, 15.98], [10.636, 3.413, 19.878], [9.32, 8.69, 15.522], [9.504, 7.609, 17.325], [1.655, 10.473, 15.345]]}, "run_times": ["melt and quench of 2 cells with the learned potential PET-MAD, 64 runs (180 atoms): 2,372 to 5,645 s each on 4 vCPUs (AMD EPYC, Intel Xeon).", "r²SCAN relaxation, 128 runs (180 atoms): 135 to 1,018 s each on 16 vCPUs (AMD EPYC, Intel Xeon).", "HSE06 single point, 4 runs (180 atoms): 771 to 895 s each on 16 vCPUs (AMD EPYC)."]}